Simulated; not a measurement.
{"formula": "TaGe2", "space_group": "P6_422", "property": "surface energy and work function", "of": {"face": "(1 1 -2 1)", "termination": "TaGe2, with TaGe2 at 0.39 Å and TaGe2 at 0.78 Å beneath it as cut"}, "method": {"name": "r²SCAN on a slab", "program": "dft", "known_error": "In our r²SCAN tests, work functions were 0.2 eV too low on average and up to 0.7 (37 faces of 16 crystals), and five elements' mean surface energies within 21% of measurement; compounds' are untested."}, "notes": ["The surface stress is rough: in our test on one face of a metal, it went from 0.8 to 1.9 N/m with the mesh and the thickness.", "The cut breaks 25.9 Ta–Ge (2.67 to 2.90 Å), 12.9 Ge–Ge (2.65 to 2.90 Å) and 6.5 Ta–Ta (3.35 Å) bonds per nm², for the two new faces together.", "The slab is bare and stoichiometric. A learned potential (PET-OMat) chose its cut and starting positions, from which r²SCAN relaxed it. A reconstruction may have been missed, and no other thickness was tried.", "The values leave out spin–orbit coupling."], "values": {"surface_energy_J_per_m2": 1.47, "work_function_eV": 4.37, "tensile_surface_stress_averaged_over_directions_N_per_m": 1.6, "outer_atoms_move_out_from_slab_middle_A": {"Ge": 0.01, "Ta": -0.32}}, "structure": {"cell": {"a": 4.97, "c": 6.744}, "sites": [["Ta", "3c", 0.5, 0, 0], ["Ge", "6i", 0.1636, 0.3272, 0]], "relaxed_in": "r²SCAN", "starting_structure": "a calculated one from the Alexandria database", "slab": {"atoms": 45, "thickness_A": 11.7, "surface_cell": {"a": 8.38, "b": 8.38, "gamma": 61.8}}}, "ground_state": {"method": "r²SCAN", "program": "dft", "energy_above_hull_meV_per_atom": 26, "magnetic_order": "none"}, "run_times": {"this_property": ["The learned potential PET-OMat, first guess at the structure, which DFT may not use (9 atoms): 6 s on 4 vCPUs (AMD EPYC).", "The learned potential PET-OMat, screening and relaxations of candidate slabs, 3 runs (at most 112 atoms): from 23 s (1 face) to 3.2 min (14 faces) on 16 vCPUs (AMD EPYC), summing to 4.2 min.", "r²SCAN relaxation in a fixed cell, 4 runs (cell with vacuum): from 25 s (18 atoms, 64 k-points, 6 steps) to 97 s (54 atoms, 24 k-points, 7 steps) on 16 vCPUs (AMD EPYC), summing to 4.6 min.", "r²SCAN single point, 5 runs: from 25 s (18 atoms, 121 k-points, cell with vacuum) to 99 s (54 atoms, 55 k-points, cell with vacuum) on 16 vCPUs (AMD EPYC), summing to 5.0 min.", "r²SCAN single point, 3 runs (9 atoms): from 26 s (1,210 k-points) to 1.9 min (1,584 k-points) on 4 vCPUs (AMD EPYC), summing to 3.9 min.", "Together these used 4.0 vCPU-hours.", "These runs were for 4 cuts of its faces together."]}}